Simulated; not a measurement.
{"formula": "CaTi2O4", "space_group": "I4_1/a", "property": "magnetic ground state among collinear orders", "method": {"name": "r²SCAN+U (U = 1.4 eV on Ti)", "program": "dft", "known_error": "On oxides and halides with a U in our tests, it told rightly whether a magnet has a net moment or is an antiferromagnet in 158 of 184, missed measured ordered moments by 0.3 μB on average, and gave an order to 10 of 11 that really have none. Its competing phases and elements may have used one too. Put on one zero, their energies agreed within 0.13 meV per atom in nine of ten, but about one magnetic run in fifty ended in another state."}, "notes": ["The moments are spins alone, and a site's is that within a sphere whose radius is about 0.4 of its atom's shortest bond.", "A U can give moments to a compound with one d electron that really has none, as it does the metal SrVO₃, and VO₂, whose ions really pair.", "With a U, an order of the d orbitals can distort a crystal far more than it really does."], "caution": "Some of these results are doubtful; see the notes after them.", "values": {"magnetic_order": "antiferromagnetic", "kind_of_order_is_decided_in_this_method": true, "net_moment_μB_per_formula_unit": 0.0, "site_moments_μB": {"Ti": [0.68, -0.68]}, "list_of_orders": [{"order": "the ground state's order (spins opposed in all of the Ti–Ti pairs at 3.12 Å, half at 3.17 Å and none at 5.51 Å)", "energy_meV_per_magnetic_atom": -18.3}, {"order": "spins opposed in all of the Ti–Ti pairs at 3.12 Å, half at 3.17 Å and all at 5.51 Å", "energy_meV_per_magnetic_atom": -17.7}, {"order": "spins opposed in half of the Ti–Ti pairs at 3.12 Å, half at 3.17 Å and half at 5.51 Å", "energy_meV_per_magnetic_atom": -9.2}, {"order": "spins opposed in half of the Ti–Ti pairs at 3.12 Å, 1/4 at 3.17 Å and half at 5.51 Å", "energy_meV_per_magnetic_atom": -9.1}, {"order": "parallel spins", "energy_meV_per_magnetic_atom": 0}]}, "structure": {"origin_choice": 2, "cell": {"a": 6.241, "c": 9.089}, "sites": [["Ca", "4a", 0, 0.25, 0.125], ["Ti", "8d", 0, 0, 0.5], ["O", "16f", 0.0133, 0.0343, 0.7319]], "relaxed_in": "r²SCAN+U (U = 1.4 eV on Ti)", "starting_structure": "a calculated one from the Open Quantum Materials Database"}, "ground_state": {"method": "r²SCAN+U", "program": "dft", "energy_above_hull_meV_per_atom": 72}, "notes_on_the_results": {"notes": ["By their coarse meshes of k-points, the list's energies can be several meV off.", "The crystal's relaxation began in space group Fd-3m with 14 atoms in the primitive cell, and didn't keep that symmetry.", "The crystal lies 72 meV per atom above another structure of this formula, a measured one (COD 1008153) in space group Cmcm.", "Spins are opposed in all of the Ti–Ti pairs at 3.12 Å and in half at 3.17 Å. The spins form (111) layers 1.0 Å apart, two up and two down. In the usual cubic axes of the undistorted crystal, they are (210) layers.", "This is the lowest state found from nine collinear starts. The list's distances and energies, per Ti, are from rougher runs with fewer k-points, on the structure relaxed from parallel spins. With the two compared states relaxed and with the full k-points, this state lies 18.6 meV per Ti below parallel spins. The list leaves out further states, from −9.0 up.", "The electrons with a U may settle in several states, and this is the lowest that a search found in this cell. The orbitals with a U have less symmetry than the starting structure, and the atoms were free to follow. A run that starts from free atoms' orbitals, with high parallel spins, ends instead in a metal. That lies 86 meV per atom above the lowest state that a search of the orbitals finds, with both on a starting guess that a learned potential had relaxed and DFT hadn't."]}}